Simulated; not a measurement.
{"formula": "Rb2Nb6VCl18", "space_group": "R-3", "property": "lattice thermal conductivity", "of": {"temperature_K": 300}, "method": {"name": "the phonons' Boltzmann equation with three-phonon, four-phonon and isotope scattering but none by spins, and wave-like tunnelling between branches, on forces from r²SCAN+U", "program": "The DFT code, phono3py 4.13 and FourPhonon 1.3, with our own scripts for the force constants", "known_error": "In our test of r²SCAN near 300 K on 44 crystals that are bonded in three dimensions, it lay typically 13% above single crystals' measured values and 50% above polycrystals', and one in ten was off by a factor of 2. None of those was a metal or a magnet, or held hydrogen."}, "notes": ["The crystal is taken as perfectly ordered, and any mixing of its elements on one kind of site, as in a solid solution, would usually lower the conductivity, and greatly if their masses differ widely.", "The conductivity is a mean over directions, for the perfect lattice as it is at 0 K, whether or not that survives to this temperature.", "The force constants were fitted to the forces in 52 randomly displaced supercells, with Born charges found by perturbation theory with PBEsol+U, on the crystal as relaxed in that, with a U of 2.4 eV on V.", "The forces are those of the ferromagnetic state that was calculated, at 0 K. Heat that the spins carry is left out, and so is their scattering of phonons. That scattering would lower the lattice's part, above all where the spins are disordered. In our test at 300 K, MnF₂, MnO and MnTe, and NiO and Fe₂O₃ with a U, came out at 0.7 to 1.4 times their measured conductivities, but Cr₂O₃ at 3.4 times.", "The strongest bonds set the cubic forces' share, which says little of a loosely held atom.", "The carriers' medians are weighted by the heat that each mode carries, and that of the free path needn't be the product of the other two. These medians follow whichever modes still carry the heat, so more scattering can raise them.", "Branches are counted from the lowest at each wavevector.", "The phonons' mesh has 225 wavevectors, and a listed mode's share of the heat is that of all its equivalent wavevectors together. The modes nearest Γ also stand for the longer waves that the mesh misses, so their shares, and those of the lowest frequencies, depend on the mesh.", "Tunnelling between branches is in the conductivity, and is left out of the shares of the heat and of the medians.", "An element's sites are numbered in the order in which the structure lists them.", "The heat capacity and the diffusivity too are the vibrations' alone.", "Wavevectors q are in the reciprocal axes of the conventional cell.", "The remaining notes are on the crystal's structure and ground state.", "In our tests on five chlorides and bromides, the gap in r²SCAN with a U was up to 1.5 eV too narrow.", "r²SCAN+U can choose the wrong magnetic order, or give one to a crystal that really has none."], "caution": "The crystal's structure or ground state is in some doubt; see the notes after the results.", "values": {"conductivity_W_per_m_K": 1.2, "conductivity_by_axis_W_per_m_K": {"a": 1.2, "b": 1.2, "c": 1.3}, "isotopically_pure_conductivity_W_per_m_K": 1.2, "conductivity_in_100_nm_grains_W_per_m_K": 0.89, "conductivity_by_axis_within_one_100_nm_grain_W_per_m_K": {"a": 0.86, "b": 0.86, "c": 0.95}, "frequency_below_which_heat_is_carried_in_100_nm_grains_cm-1": {"50%": 33, "90%": 143}, "percent_of_heat_by_the_lowest_three_branches_in_100_nm_grains": 81, "lattice_thermal_diffusivity_mm2_per_s": 0.74, "isochoric_heat_capacity_MJ_per_m3_K": 1.64, "heat_carriers": {"median_free_path_nm": 40, "median_speed_km_per_s": 2.0, "median_lifetime_ps": 16, "percent_of_heat_capacity_that_carries_half_the_heat": 0.48}, "frequency_below_which_heat_is_carried_cm-1": {"50%": 31, "90%": 102}, "percent_of_heat_by_frequency_cm-1": {"0 to 20": 14, "20 to 40": 63, "40 to 60": 11, "60 to 80": 2, "80 to 100": 0, "100 to 120": 1, "120 to 140": 1, "140 to 160": 2, "160 to 180": 1, "over 180": 4}, "percent_of_heat_by_branch": {"1": 30, "2": 31, "3": 26, "4": 1, "5": 1, "6": 0, "7 to 81": 12}, "modes_that_carry_the_most_heat": [{"branch": 3, "at": "q = (1/5, 0, 0)", "equivalent_wavevectors": 6, "frequency_cm-1": 29, "speed_km_per_s": 3.2, "lifetime_ps": 22, "percent_of_heat": 7.9}, {"branch": 3, "at": "q = (0, 0, 1/3)", "equivalent_wavevectors": 2, "frequency_cm-1": 18, "speed_km_per_s": 4.0, "lifetime_ps": 50, "percent_of_heat": 4.3}, {"branch": 3, "at": "q = (1/5, 0, 1/3)", "equivalent_wavevectors": 6, "frequency_cm-1": 33, "speed_km_per_s": 3.2, "lifetime_ps": 15, "percent_of_heat": 4.2}, {"branch": 2, "at": "q = (1/5, 0, 1/3)", "equivalent_wavevectors": 6, "frequency_cm-1": 22, "speed_km_per_s": 2.3, "lifetime_ps": 27, "percent_of_heat": 3.9}, {"branch": 1, "at": "q = (1/5, 0, 0)", "equivalent_wavevectors": 6, "frequency_cm-1": 17, "speed_km_per_s": 2.0, "lifetime_ps": 26, "percent_of_heat": 3.9}, {"branch": 3, "at": "q = (0, 1/5, 1/3)", "equivalent_wavevectors": 6, "frequency_cm-1": 35, "speed_km_per_s": 3.2, "lifetime_ps": 12, "percent_of_heat": 3.8}, {"branch": 2, "at": "q = (0, 1/5, 1/3)", "equivalent_wavevectors": 6, "frequency_cm-1": 20, "speed_km_per_s": 2.1, "lifetime_ps": 28, "percent_of_heat": 3.5}, {"branch": 2, "at": "q = (1/5, 0, 0)", "equivalent_wavevectors": 6, "frequency_cm-1": 20, "speed_km_per_s": 2.4, "lifetime_ps": 16, "percent_of_heat": 3.4}], "heat_capacity_weighted_anharmonic_linewidth_percent_of_frequency": 1.8, "cubic_forces_at_classical_thermal_displacements_percent_of_harmonic": 16, "four_phonon_percent_of_heat_carrying_phonons_scattering": 13, "tunnelling_percent_of_conductivity": 13}, "structure": {"cell": {"a": 9.256, "c": 25.409}, "sites": [["Rb", "6c", 0, 0, 0.277], ["Nb", "18f", 0.045, 0.2009, 0.5469], ["V", "3a", 0, 0, 0], ["Cl", "18f", 0.0242, 0.2374, 0.9418], ["Cl", "18f", 0.0471, 0.2469, 0.1672], ["Cl", "18f", 0.0521, 0.2364, 0.3894]], "relaxed_in": "r²SCAN+U (U = 1 eV on V)", "starting_structure": "a calculated one from the Materials Cloud three-dimensional crystals database, as copied in the data set Massive Atomic Diversity"}, "ground_state": {"method": "r²SCAN+U", "program": "dft", "energy_above_hull_meV_per_atom": 0, "magnetic_order": "ferromagnetic", "kind_of_order_is_decided_in_this_method": false}, "notes_on_the_results": {"notes": ["The conductivity would be 15% higher without four-phonon scattering, and unchanged in the relaxation-time approximation.", "Our own correction for the longest sound waves, which phono3py's mesh samples poorly, gives 15% of the conductivity.", "The grains' walls are taken to scatter every phonon. The conductivity in grains includes 0.15 W/(m K) of tunnelling, which was calculated again with the walls' scattering added to the modes' widths. The values by axis within one grain include tunnelling.", "Tunnelling isn't calculated again for the mean values without four-phonon scattering and with one isotope of each element, but is held at 0.15 W/(m K).", "By the fitted force constants, the lowest optical mode at Γ is 56 cm⁻¹, moving the atoms mostly perpendicular to c, with 92% of its kinetic energy on Rb; and the lowest mode of the waves that double the cell, at q = (1/2, 0, 1/2), is 36 cm⁻¹, with 34% of its kinetic energy on Rb, 33% on Nb and 33% on Cl (14% on Cl3 and 12% on Cl2). Under 40 cm⁻¹ the fit can be off by tens of cm⁻¹, and can hide a weak instability. A mode can be low because its atoms are heavy, so these shares needn't show which atom is held most loosely.", "A separate calculation of its harmonic spectrum, by frozen waves, found no imaginary mode at its own wavevectors.", "The remaining notes are on the crystal's structure and ground state.", "The magnetic order is undecided, since the lowest states are too close to rank with confidence. The spins lie 9.3 Å or more apart and hardly couple, so they would be paramagnetic at all but the lowest temperatures."]}, "run_times": {"this_property": ["Drawing of randomly displaced supercells: 2 s on 4 vCPUs (Intel Xeon).", "r²SCAN+U single point, 56 runs (spin-polarised): from 34 s (81 atoms, 4 k-points) to 3.4 min (135 atoms, 4 k-points) on 16 vCPUs (AMD EPYC), summing to 73 min.", "PBEsol+U single point (27 atoms, 16 k-points, spin-polarised): 24 s on 4 vCPUs (AMD EPYC).", "PBEsol+U single point (27 atoms, 4×4×4 k-mesh, spin-polarised): 14 s on 16 vCPUs (AMD EPYC).", "PBEsol+U relaxation (27 atoms, 16 k-points, spin-polarised, 6 steps): 14 s on 16 vCPUs (AMD EPYC).", "PBEsol+U single point with band energies, 2 runs (27 atoms, 4×4×4 k-mesh, spin-polarised): 16 s (bands at 3 k-points) and 30 s (bands at 38 k-points) on 16 vCPUs (AMD EPYC).", "PBEsol+U DFPT permittivity and Born charges with their ground state (27 atoms, 50 k-points, further k-points of its own for the field's response, spin-polarised): 3.0 min on 16 vCPUs (AMD EPYC).", "phono3py and FourPhonon, phonon Boltzmann transport with three-phonon scattering and randomly sampled four-phonon processes, after a fit of force constants to given forces (27 atoms, 225 three-phonon q-points): 5.3 min on 16 vCPUs (AMD EPYC).", "Together these used 22 vCPU-hours."]}}